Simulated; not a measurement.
{"formula": "K3GdGe3O8(OH)2", "space_group": "Pnma", "property": "orbital make-up of the electronic states", "method": {"name": "r²SCAN, with Löwdin's projections of the states", "program": "our DFT code", "known_error": "In our tests on 61 crystals, our DFT code and VASP agreed within 0.05 eV on a centre and 1 point on a share nine times in ten, but another choice of orbitals often changes a share by 10 to 60% of itself, and typically moves a centre by 0.1 eV, or by 0.3 for an early metal's d and 0.7 for a metal's p."}, "notes": ["Our DFT code projects the states on free atoms' orbitals, made orthogonal by Löwdin's method, and our own script averages over energy, so counts and shares are approximate.", "A shell's centre is the mean energy of the middle 80% of its filled states, over all its element's atoms, and its marks are the means around their 10% and 90% points. Its count includes its share of the bonds, so a formally empty shell has one too.", "What a shell has below the lowest energy that is counted, as in the 2s bands of N, O and F, is left out, so its count can be short.", "r²SCAN puts Gd's filled 4f states about 3 eV too high, and its empty ones too low.", "Energies are from the valence-band top, and states are counted down to −12 eV, or −17 for K 3p and Ge 4s. A shell may have gaps between its marks, so its centre is a mean and needn't be a level. Weight in a distant band can pull a mark far out, and the centre too.", "The shares of the highest filled and the lowest empty state are means over any states that are degenerate with them. Those within 0.3 eV can differ, since a flatter band nearby can outweigh that state.", "The d shell of Gd is wide enough to take in part of the neighbours' states, so its weight in the filled states can be too high.", "These states are calculated without spin–orbit coupling, which would split Gd 4f.", "The remaining notes are on the crystal's structure and ground state.", "The gap in r²SCAN is typically 20 to 30% too narrow, by our tests.", "r²SCAN can choose the wrong magnetic order, or give one to a crystal that really has none."], "caution": "Some of these results are doubtful; see the notes after them.", "values": {"filled_shells": {"K 3p": {"electrons_per_atom": 6.0, "centre_eV": -11.55, "lower_mark_eV": -11.7, "upper_mark_eV": -11.4}, "Gd 5d": {"electrons_per_atom": 1.2, "centre_eV": -2.11, "lower_mark_eV": -4.7, "upper_mark_eV": -0.8}, "Gd 4f": {"electrons_per_atom": 7.1, "centre_eV": -1.5, "lower_mark_eV": -1.9, "upper_mark_eV": -0.7}, "Ge 4s": {"electrons_per_atom": 0.6, "centre_eV": -6.75, "lower_mark_eV": -10.0, "upper_mark_eV": -4.8}, "Ge 4p": {"electrons_per_atom": 1.0, "centre_eV": -3.57, "lower_mark_eV": -5.8, "upper_mark_eV": -1.8}, "O 2p": {"electrons_per_atom": 5.0, "centre_eV": -1.91, "lower_mark_eV": -5.3, "upper_mark_eV": -0.4}, "H 1s": {"electrons_per_atom": 0.3, "centre_eV": -5.79, "lower_mark_eV": -7.6, "upper_mark_eV": -4.0}}, "shares_within_0.3_eV_of_the_valence_band_top_percent": {"O 2p": 89, "Gd 4f": 8, "Ge 4p": 1, "the rest": 2}, "shares_within_0.3_eV_of_the_conduction_band_bottom_percent": {"Ge 4s": 12, "O 2p": 11, "H 1s": 1, "Ge 4p": 1, "the rest": 74}, "shares_of_the_highest_filled_state_percent": {"O 2p": 79, "Gd 4f": 18, "the rest": 3}, "shares_of_the_lowest_empty_state_percent": {"Ge 4s": 11, "O 2p": 8, "H 1s": 1, "Ge 4p": 1, "the rest": 78}, "other_spins_edge_below_the_valence_band_top_eV": 0.22, "other_spins_edge_above_the_conduction_band_bottom_eV": 0.05, "top_and_bottom_have_opposite_spins": false}, "structure": {"cell": {"a": 13.74, "b": 13.639, "c": 6.081}, "sites": [["K", "4c", 0.1292, 0.25, 0.078], ["K", "8d", 0.132, 0.0188, 0.4141], ["Gd", "4c", 0.4573, 0.25, 0.9166], ["Ge", "4c", 0.2449, 0.25, 0.5865], ["Ge", "8d", 0.0993, 0.5981, 0.9124], ["O", "4c", 0.1203, 0.25, 0.5727], ["O", "4c", 0.2954, 0.25, 0.8443], ["O", "8d", 0.0323, 0.6289, 0.1443], ["O", "8d", 0.0403, 0.6251, 0.6696], ["O", "8d", 0.1314, 0.0295, 0.917], ["O", "8d", 0.2189, 0.6472, 0.9226], ["H", "8d", 0.0715, 0.0688, 0.8851]], "relaxed_in": "r²SCAN", "starting_structure": "a measured one from the Crystallography Open Database"}, "ground_state": {"method": "r²SCAN", "program": "our DFT code", "energy_above_hull_meV_per_atom": 0, "magnetic_order": "ferromagnetic", "kind_of_order_is_decided_in_this_method": false}, "notes_on_the_results": {"notes": ["The highest energy at which K 3p holds most of the states is −11.39 eV, and the next band begins 3.40 eV above that.", "The rest of the states lies in shells that aren't named, such as most elements' outer s, or in no orbital, as between the atoms. At the conduction-band bottom it is so large that the named shells are a poor description. Most metals' empty p shells aren't projected on, so their neighbours' counts and shares take in part of that weight.", "The remaining notes are on the crystal's structure and ground state.", "The magnetic order is undecided, since the lowest states are too close to rank with confidence."]}, "run_times": {"this_property": ["Our DFT code, r²SCAN single point with density of states (76 atoms, 36 k-points, 144-point k-mesh for the density of states, spin-polarised): 7.9 min on 16 vCPUs (AMD EPYC)."]}}